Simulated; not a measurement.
{"formula": "Ca2NiRuSn4", "space_group": "Amm2", "property": "Mössbauer parameters", "of": {"nucleus": "119Sn"}, "method": {"name": "r²SCAN", "program": "dft", "known_error": "In our tests its isomer shifts missed 27 measured ones by 0.12 mm/s on average, and its splittings were typically a quarter off, and too large for tin(II)."}, "notes": ["The parameters are for atoms at rest. Velocities are for the γ ray of 23.87 keV. The splitting has the sign of eQVzz, for the excited level's tabulated quadrupole moment Q of −132 mb (Stone, IAEA, INDC(NDS)-0833, 2021). A site's number counts its element's sites in the structure's order.", "The isomer shift is against CaSnO₃ or SnO₂, from the density at the nucleus by a straight line that is fitted to the measured shifts of 27 sites. How well it ranks similar crystals hasn't been tested.", "Spin–orbit coupling is left out, which can move the gradients at and beside Sn. In our tests it moved some heavy elements' by next to nothing, and Bi's in Bi₂Se₃ by over half."], "values": {"sites": {"Sn1": {"isomer_shift_mm_per_s": 1.88, "quadrupole_splitting_mm_per_s": -1.02, "Vzz_1e21_V_per_m2": 12.3, "asymmetry": 0.12, "Vzz_axis": "at 66° to its shortest bond (to Ni)"}, "Sn2": {"isomer_shift_mm_per_s": 1.86, "quadrupole_splitting_mm_per_s": -1.49, "Vzz_1e21_V_per_m2": 17.5, "asymmetry": 0.41, "Vzz_axis": "at 48° to its shortest bond (to Ni)"}}, "mean_isomer_shift_mm_per_s": 1.87}, "structure": {"cell": {"a": 7.398, "b": 4.285, "c": 11.003}, "sites": [["Ca", "2a", 0, 0, 0], ["Ca", "2b", 0.5, 0, 0.1276], ["Ni", "2a", 0, 0, 0.2758], ["Ru", "2b", 0.5, 0, 0.8522], ["Sn", "4c", 0.1976, 0, 0.7091], ["Sn", "4c", 0.2934, 0, 0.4154]], "relaxed_in": "r²SCAN", "starting_structure": "a calculated one from the Open Quantum Materials Database"}, "ground_state": {"method": "r²SCAN", "program": "dft", "energy_above_hull_meV_per_atom": 5, "magnetic_order": "none"}, "notes_on_the_results": {"notes": ["By Löwdin's projections, Sn1's valence shell holds 1.40 s and 2.88 p electrons, of which the p orbital along the axis of Vzz holds 0.89 electrons, and the two across it 1.00 each on average; Sn2's valence shell holds 1.39 s and 2.80 p electrons, of which the p orbital along the axis of Vzz holds 0.83 electrons, and the two across it 0.98 each on average. These counts move charge from anions to cations, so they compare only between sites with like neighbours, and to about 0.03 electron. In our tests an imbalance of under 0.2 electron followed the gradient poorly. In a few test crystals an s electron was worth about +3.6 mm/s of shift, and a p electron −0.4."]}, "run_times": {"this_property": ["r²SCAN single point with electric field gradients, 2 runs (8 atoms): 32 s (1,080 k-points) and 36 s (2,240 k-points) on 16 vCPUs (AMD EPYC).", "r²SCAN single point (8 atoms, 540 k-points): 79 s on 4 vCPUs (AMD EPYC).", "Together these used 23 vCPU-minutes."]}}